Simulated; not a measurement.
{"formula": "LaSc2ZrO", "space_group": "P4/mmm", "property": "relaxed structure and formation energy", "method": {"name": "r²SCAN", "program": "dft", "known_error": "On compounds other than oxides and halides in our tests, it missed measured formation enthalpies by 0.06 eV per atom and volumes by 1.6% on average. Its competing phases and elements may have used any of our builds. Put on one zero, their energies agreed within 0.13 meV per atom in nine of ten, but about one magnetic run in fifty ended in another state."}, "notes": ["A learned potential took the relaxation's first steps, and DFT finished it. No distortion of lower symmetry was looked for, except any that an order of spins or orbitals brings, so the crystal may be unstable against one.", "The hull is built from a list of measured and predicted phases of these elements, in the same method. Most of those were relaxed by a learned potential and then loosely by DFT, which in a few left the potential's cell as it was.", "In our tests the cohesive energies of 22 transition metals missed by 0.4 eV per atom on average, and a compound carries its elements' errors in proportion.", "The states at the Fermi level are averaged over about 0.1 eV.", "Our list of phases has no other structure of this formula, so none was compared."], "caution": "Some of these results are doubtful; see the notes after them.", "structure": {"cell": {"a": 4.428, "c": 5.249}, "sites": [["La", "1a", 0, 0, 0], ["Sc", "2e", 0, 0.5, 0.5], ["Zr", "1c", 0.5, 0.5, 0], ["O", "1b", 0, 0, 0.5]], "relaxed_in": "r²SCAN", "before_relaxation": {"source": "a calculated one from the Alexandria database", "space_group": "P4/mmm", "cell": {"a": 4.468, "c": 5.21}, "sites": [["La", "1a", 0, 0, 0], ["Sc", "2e", 0, 0.5, 0.5], ["Zr", "1c", 0.5, 0.5, 0], ["O", "1b", 0, 0, 0.5]]}}, "values": {"formation_energy_eV_per_atom": -1.18, "energy_above_hull_meV_per_atom": 110, "cohesive_energy_eV_per_atom": 5.28, "band_gap_eV": 0.0, "states_at_fermi_level_per_eV_per_atom": 1.15, "unenhanced_sommerfeld_coefficient_mJ_per_K2_per_mol_of_atoms": 2.7, "density_g_per_cm3": 5.42, "volume_Å3_per_atom": 20.58, "magnetic_order": "ferromagnetic", "kind_of_order_is_decided_in_this_method": false, "dimensions_of_bonding": 3, "is_polar": false, "nearest_neighbours_Å": {"Sc–O": 2.21, "La–O": 2.62, "La–Zr": 3.13}, "neighbours": {"La": "2 O at 2.62 Å (180° apart), 4 Zr at 3.13 Å and 8 Sc at 3.43 Å", "Sc": "2 O at 2.21 Å (180° apart), 4 Sc at 3.13 Å, 4 La at 3.43 Å and 4 Zr at 3.43 Å", "Zr": "4 La at 3.13 Å and 8 Sc at 3.43 Å [cuboctahedron]", "O": "4 Sc at 2.21 Å and 2 La at 2.62 Å [OSc₄La₂ octahedron]"}, "lowest_mixture_of_other_formulas": [{"formula": "Sc2O3", "space_group": "Ia-3", "share_of_atoms": 0.333, "formation_energy_eV_per_atom": -3.857, "structure_is_from": "the Materials Project"}, {"formula": "Sc", "share_of_atoms": 0.242}, {"formula": "ScZr8", "space_group": "P6/mmm", "share_of_atoms": 0.225, "formation_energy_eV_per_atom": -0.02, "structure_is_by_analogy": true}, {"formula": "La", "share_of_atoms": 0.2}], "energy_above_that_mixture_meV_per_atom": 110}, "notes_on_the_results": {"notes": ["The formation energy is relative to double hcp La, hcp Sc (ferromagnetic in r²SCAN, unlike the real metal; the moments lower that metal by about 40 meV per Sc atom), ω-Zr (lower in r²SCAN than its usual form) and O₂ molecules.", "The magnetic order is undecided, since the lowest states are too close to rank with confidence. DFT often gives a metal weak moments that the real one lacks, so this one's may not be real."]}, "run_times": {"relaxation_and_ground_state": ["The learned potential PET-MAD, first guess at the structure, which DFT may not use (5 atoms): 12 s on 4 vCPUs (AMD EPYC).", "r²SCAN single point, 20 runs: from 7 s (5 atoms, 320 k-points, light settings) to 71 s (10 atoms, 192 k-points, spin-polarised, light settings) on 4 vCPUs (Intel Xeon), summing to 7.9 min.", "r²SCAN single point, 3 runs (spin-polarised): from 12 s (10 atoms, 200 k-points, light settings) to 33 s (20 atoms, 80 k-points, light settings) on 16 vCPUs, summing to 59 s.", "r²SCAN relaxation, 2 runs (5 atoms): 13 s (360 k-points, 5 steps) and 27 s (864 k-points, 4 steps) on 4 vCPUs (Intel Xeon).", "r²SCAN relaxation (10 atoms, 432 k-points, spin-polarised, 4 steps): 27 s on 16 vCPUs (Intel Xeon).", "r²SCAN single point with band energies (5 atoms, 864 k-points, bands at 207 k-points, spin-polarised): 12 s on 16 vCPUs (Intel Xeon).", "Together these used 61 vCPU-minutes."]}}